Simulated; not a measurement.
{"material": "amorphous GaNdO₃ on 4H-SiC", "family": "amorphous insulators on GaN and silicon carbide", "design": {"channel": "4H-SiC", "host": "Nd", "guest": "Ga", "share": 0.5, "nitrogen": 0}, "what": "one periodic stack of amorphous GaNdO₃ and 4H-SiC(0001), with two interfaces", "formula": "Ga20Nd20C120H24O72Si120", "method": "Quenched from the melt with the learned potential PET-MAD, and partly relaxed in r²SCAN (our DFT code) with the channel's inner planes held. The barriers use this stack's line-up, HSE06 edges for the channel, and dielectric-dependent PBE0 edges for the vibrating glass. The channel is two mirrored halves, whose backs are capped with hydrogen and face each other across a gap.", "check_against_measurements": {"summary": "Barriers for holes were compared with 18 photoemission values from three groups, mostly of simple oxides on GaN. A change of insulator within one group's values was 0.63 eV off, against 1.03 eV for predicting no change, but among the metal oxides alone it was hardly better than predicting no change. Barriers for electrons failed the same check (1.6 eV off, no better than no change), and oxynitrides, the interface's own dipole and the other properties are unchecked.", "properties": {"barrier for holes": {"bar": "missed, with an error in a change of 0.63 eV, where 0.5 was allowed and predicting no change gives 1.03", "least_change_taken_as_resolved": "0.65 eV"}}, "failed": {"barrier for electrons": "an error in a change of 1.63 eV, against a bar of 0.50 and 1.60 for predicting no change"}}, "known_limit": "Against 12 measured cases on GaN and SiC, ten of this method's conduction edges were within about 0.8 eV, as often high as low. MgO's was about 3 eV too low, and that of an oxide of Al and Ti 1.5 eV too high. So a change in the barrier for electrons between insulators was no better than predicting none. Where our DFT code holds a lanthanide's 4f shell in the core, it uses pslibrary's PAW files with an added f projector. That projector was set by agreement with VASP, so a repeat in VASP isn't wholly independent.", "caveats": ["The learned potential treated Nd as La. DFT has Nd with its 4f shell in the core, so the edges leave out any 4f levels.", "By our own rule, a cell is partly crystallised if its cations' strongest Bragg peak is over half a perfect crystal's. Glassy ones have 0.15 to 0.4 of it, and some lie between.", "The hybrid's gaps of these glasses can miss those of real films by about 2 eV either way. Silica's is 9.9 eV against a measured 8.9 (Afanas'ev and Stesmans, 2000), and MgO's barriers on GaN are 2.3 eV for holes and 0.1 for electrons, against a measured 1.2 and 2.8 (Supardan and colleagues, 2019)."], "quench_ps": 13.8, "partly_crystallised": false, "strongest_bragg_peak_of_the_cations": 0.213, "barriers_ev": {"electrons": 0.438, "holes": 1.59}, "r2scan_gap_at_one_k_point_ev": 2.94, "largest_force_left_ev_angstrom": 0.388, "structure_from_learned_potential": {"lattice_angstrom": [[9.228, 5.328, 0.0], [-9.228, 5.328, 0.0], [0.0, 0.0, 45.996]], "sites_fractional": [["Si", 0.9945, 0.4916, 0.5971], ["Si", 0.1646, 0.8294, 0.596], ["Si", 0.0001, 1.0, 0.5953], ["Si", 0.1687, 0.3369, 0.5943], ["Si", 0.3337, 0.6649, 0.5942], ["Si", 0.3312, 0.1665, 0.596], ["Si", 0.502, 0.4981, 0.5951], ["Si", 0.6699, 0.834, 0.5965], ["Si", 0.5011, 0.9998, 0.5945], ["Si", 0.6641, 0.3323, 0.5952], ["Si", 0.8339, 0.6671, 0.5962], ["Si", 0.8296, 0.1614, 0.5956], ["C", 0.1633, 0.6614, 0.5827], ["C", 0.3323, 0.9988, 0.5828], ["C", 0.1663, 0.1676, 0.5821], ["C", 0.3358, 0.5005, 0.5816], ["C", 0.5008, 0.8329, 0.5822], ["C", 0.4984, 0.3312, 0.5818], ["C", 0.6664, 0.6659, 0.5825], ["C", 0.834, 0.9991, 0.5818], ["C", 0.6664, 0.1664, 0.582], ["C", 0.8323, 0.4983, 0.5826], ["C", 0.0014, 0.834, 0.5824], ["C", 0.9979, 0.3292, 0.5825], ["Si", 0.1655, 0.6655, 0.5412], ["Si", 0.3329, 0.9998, 0.5412], ["Si", 0.1664, 0.1667, 0.5409], ["Si", 0.334, 0.5002, 0.5405], ["Si", 0.5003, 0.8333, 0.5409], ["Si", 0.4998, 0.333, 0.5408], ["Si", 0.6667, 0.6666, 0.5413], ["Si", 0.8335, 0.9998, 0.5409], ["Si", 0.6666, 0.1667, 0.5408], ["Si", 0.8333, 0.4998, 0.5413], ["Si", 0.0002, 0.8334, 0.5412], ["Si", 0.9993, 0.3325, 0.5411], ["C", 0.1667, 0.5, 0.5275], ["C", 0.3333, 0.8333, 0.5275], ["C", 0.1667, 1.0, 0.5275], ["C", 0.3333, 0.3333, 0.5275], ["C", 0.5, 0.6667, 0.5275], ["C", 0.5, 0.1667, 0.5275], ["C", 0.6667, 0.5, 0.5275], ["C", 0.8333, 0.8333, 0.5275], ["C", 0.6667, 1.0, 0.5275], ["C", 0.8333, 0.3333, 0.5275], ["C", 0.0, 0.6667, 0.5275], ["C", 0.0, 0.1667, 0.5275], ["Si", 0.1667, 0.5, 0.4863], ["Si", 0.3333, 0.8333, 0.4863], ["Si", 0.1667, 1.0, 0.4863], ["Si", 0.3333, 0.3333, 0.4863], ["Si", 0.5, 0.6667, 0.4863], ["Si", 0.5, 0.1667, 0.4863], ["Si", 0.6667, 0.5, 0.4863], ["Si", 0.8333, 0.8333, 0.4863], ["Si", 0.6667, 1.0, 0.4863], ["Si", 0.8333, 0.3333, 0.4863], ["Si", 0.0, 0.6667, 0.4863], ["Si", 0.0, 0.1667, 0.4863], ["C", 0.1667, 0.6667, 0.4726], ["C", 0.3333, 0.0, 0.4726], ["C", 0.1667, 0.1667, 0.4726], ["C", 0.3333, 0.5, 0.4726], ["C", 0.5, 0.8333, 0.4726], ["C", 0.5, 0.3333, 0.4726], ["C", 0.6667, 0.6667, 0.4726], ["C", 0.8333, 0.0, 0.4726], ["C", 0.6667, 0.1667, 0.4726], ["C", 0.8333, 0.5, 0.4726], ["C", 0.0, 0.8333, 0.4726], ["C", 0.0, 0.3333, 0.4726], ["Si", 0.1667, 0.6667, 0.4316], ["Si", 0.3333, 0.0, 0.4316], ["Si", 0.1667, 0.1667, 0.4316], ["Si", 0.3333, 0.5, 0.4316], ["Si", 0.5, 0.8333, 0.4316], ["Si", 0.5, 0.3333, 0.4316], ["Si", 0.6667, 0.6667, 0.4316], ["Si", 0.8333, 0.0, 0.4316], ["Si", 0.6667, 0.1667, 0.4316], ["Si", 0.8333, 0.5, 0.4316], ["Si", 0.0, 0.8333, 0.4316], ["Si", 0.0, 0.3333, 0.4316], ["C", 1.0, 0.5, 0.418], ["C", 0.1667, 0.8333, 0.418], ["C", 0.0, 0.0, 0.418], ["C", 0.1667, 0.3333, 0.418], ["C", 0.3333, 0.6667, 0.418], ["C", 0.3333, 0.1667, 0.418], ["C", 0.5, 0.5, 0.418], ["C", 0.6667, 0.8333, 0.418], ["C", 0.5, 1.0, 0.418], ["C", 0.6667, 0.3333, 0.418], ["C", 0.8333, 0.6667, 0.418], ["C", 0.8333, 0.1667, 0.418], ["Si", 1.0, 0.5, 0.3768], ["Si", 0.1667, 0.8333, 0.3768], ["Si", 0.0, 0.0, 0.3768], ["Si", 0.1667, 0.3333, 0.3768], ["Si", 0.3333, 0.6667, 0.3768], ["Si", 0.3333, 0.1667, 0.3768], ["Si", 0.5, 0.5, 0.3768], ["Si", 0.6667, 0.8333, 0.3768], ["Si", 0.5, 1.0, 0.3768], ["Si", 0.6667, 0.3333, 0.3768], ["Si", 0.8333, 0.6667, 0.3768], ["Si", 0.8333, 0.1667, 0.3768], ["C", 0.1667, 0.6667, 0.3631], ["C", 0.3333, 0.0, 0.3631], ["C", 0.1667, 0.1667, 0.3631], ["C", 0.3333, 0.5, 0.3631], ["C", 0.5, 0.8333, 0.3631], ["C", 0.5, 0.3333, 0.3631], ["C", 0.6667, 0.6667, 0.3631], ["C", 0.8333, 0.0, 0.3631], ["C", 0.6667, 0.1667, 0.3631], ["C", 0.8333, 0.5, 0.3631], ["C", 0.0, 0.8333, 0.3631], ["C", 0.0, 0.3333, 0.3631], ["H", 0.1667, 0.6667, 0.3399], ["H", 0.3333, 0.0, 0.3399], ["H", 0.1667, 0.1667, 0.3399], ["H", 0.3333, 0.5, 0.3399], ["H", 0.5, 0.8333, 0.3399], ["H", 0.5, 0.3333, 0.3399], ["H", 0.6667, 0.6667, 0.3399], ["H", 0.8333, 0.0, 0.3399], ["H", 0.6667, 0.1667, 0.3399], ["H", 0.8333, 0.5, 0.3399], ["H", 0.0, 0.8333, 0.3399], ["H", 0.0, 0.3333, 0.3399], ["Si", 0.0005, 0.4961, 0.9994], ["Si", 0.1678, 0.8349, 0.999], ["Si", 0.003, 0.9993, 0.9987], ["Si", 0.1637, 0.331, 0.0016], ["Si", 0.3317, 0.6659, 0.0005], ["Si", 0.3376, 0.1697, 0.0018], ["Si", 0.5016, 0.5007, 0.0018], ["Si", 0.6679, 0.8344, 0.9985], ["Si", 0.5017, 0.0043, 0.0011], ["Si", 0.6725, 0.3395, 0.0012], ["Si", 0.8356, 0.6675, 0.9974], ["Si", 0.8346, 0.1661, 0.9985], ["C", 0.1661, 0.6661, 0.0129], ["C", 0.3344, 0.0008, 0.014], ["C", 0.1684, 0.1668, 0.0135], ["C", 0.3326, 0.4997, 0.014], ["C", 0.5, 0.8344, 0.0126], ["C", 0.504, 0.336, 0.0147], ["C", 0.6693, 0.6685, 0.0127], ["C", 0.8345, 1.0, 0.0124], ["C", 0.6696, 0.1692, 0.0133], ["C", 0.8379, 0.5037, 0.0132], ["C", 0.0004, 0.8326, 0.0128], ["C", 0.9984, 0.3308, 0.014], ["Si", 0.1662, 0.6666, 0.0545], ["Si", 0.3332, 0.9997, 0.0551], ["Si", 0.1664, 0.1662, 0.0549], ["Si", 0.333, 0.5, 0.0552], ["Si", 0.5001, 0.8336, 0.0546], ["Si", 0.5009, 0.3339, 0.0555], ["Si", 0.6681, 0.6676, 0.0544], ["Si", 0.8336, 0.9998, 0.0541], ["Si", 0.6675, 0.1672, 0.0548], ["Si", 0.8345, 0.5013, 0.0545], ["Si", 0.9996, 0.8328, 0.0541], ["Si", 0.9992, 0.3326, 0.0549], ["C", 0.1667, 0.5, 0.0683], ["C", 0.3333, 0.8333, 0.0683], ["C", 0.1667, 1.0, 0.0683], ["C", 0.3333, 0.3333, 0.0683], ["C", 0.5, 0.6667, 0.0683], ["C", 0.5, 0.1667, 0.0683], ["C", 0.6667, 0.5, 0.0683], ["C", 0.8333, 0.8333, 0.0683], ["C", 0.6667, 1.0, 0.0683], ["C", 0.8333, 0.3333, 0.0683], ["C", 0.0, 0.6667, 0.0683], ["C", 0.0, 0.1667, 0.0683], ["Si", 0.1667, 0.5, 0.1095], ["Si", 0.3333, 0.8333, 0.1095], ["Si", 0.1667, 1.0, 0.1095], ["Si", 0.3333, 0.3333, 0.1095], ["Si", 0.5, 0.6667, 0.1095], ["Si", 0.5, 0.1667, 0.1095], ["Si", 0.6667, 0.5, 0.1095], ["Si", 0.8333, 0.8333, 0.1095], ["Si", 0.6667, 1.0, 0.1095], ["Si", 0.8333, 0.3333, 0.1095], ["Si", 0.0, 0.6667, 0.1095], ["Si", 0.0, 0.1667, 0.1095], ["C", 0.1667, 0.6667, 0.1232], ["C", 0.3333, 0.0, 0.1232], ["C", 0.1667, 0.1667, 0.1232], ["C", 0.3333, 0.5, 0.1232], ["C", 0.5, 0.8333, 0.1232], ["C", 0.5, 0.3333, 0.1232], ["C", 0.6667, 0.6667, 0.1232], ["C", 0.8333, 0.0, 0.1232], ["C", 0.6667, 0.1667, 0.1232], ["C", 0.8333, 0.5, 0.1232], ["C", 0.0, 0.8333, 0.1232], ["C", 0.0, 0.3333, 0.1232], ["Si", 0.1667, 0.6667, 0.1642], ["Si", 0.3333, 0.0, 0.1642], ["Si", 0.1667, 0.1667, 0.1642], ["Si", 0.3333, 0.5, 0.1642], ["Si", 0.5, 0.8333, 0.1642], ["Si", 0.5, 0.3333, 0.1642], ["Si", 0.6667, 0.6667, 0.1642], ["Si", 0.8333, 0.0, 0.1642], ["Si", 0.6667, 0.1667, 0.1642], ["Si", 0.8333, 0.5, 0.1642], ["Si", 0.0, 0.8333, 0.1642], ["Si", 0.0, 0.3333, 0.1642], ["C", 1.0, 0.5, 0.1778], ["C", 0.1667, 0.8333, 0.1778], ["C", 0.0, 0.0, 0.1778], ["C", 0.1667, 0.3333, 0.1778], ["C", 0.3333, 0.6667, 0.1778], ["C", 0.3333, 0.1667, 0.1778], ["C", 0.5, 0.5, 0.1778], ["C", 0.6667, 0.8333, 0.1778], ["C", 0.5, 1.0, 0.1778], ["C", 0.6667, 0.3333, 0.1778], ["C", 0.8333, 0.6667, 0.1778], ["C", 0.8333, 0.1667, 0.1778], ["Si", 1.0, 0.5, 0.219], ["Si", 0.1667, 0.8333, 0.219], ["Si", 0.0, 0.0, 0.219], ["Si", 0.1667, 0.3333, 0.219], ["Si", 0.3333, 0.6667, 0.219], ["Si", 0.3333, 0.1667, 0.219], ["Si", 0.5, 0.5, 0.219], ["Si", 0.6667, 0.8333, 0.219], ["Si", 0.5, 1.0, 0.219], ["Si", 0.6667, 0.3333, 0.219], ["Si", 0.8333, 0.6667, 0.219], ["Si", 0.8333, 0.1667, 0.219], ["C", 0.1667, 0.6667, 0.2327], ["C", 0.3333, 0.0, 0.2327], ["C", 0.1667, 0.1667, 0.2327], ["C", 0.3333, 0.5, 0.2327], ["C", 0.5, 0.8333, 0.2327], ["C", 0.5, 0.3333, 0.2327], ["C", 0.6667, 0.6667, 0.2327], ["C", 0.8333, 0.0, 0.2327], ["C", 0.6667, 0.1667, 0.2327], ["C", 0.8333, 0.5, 0.2327], ["C", 0.0, 0.8333, 0.2327], ["C", 0.0, 0.3333, 0.2327], ["H", 0.1667, 0.6667, 0.2559], ["H", 0.3333, 0.0, 0.2559], ["H", 0.1667, 0.1667, 0.2559], ["H", 0.3333, 0.5, 0.2559], ["H", 0.5, 0.8333, 0.2559], ["H", 0.5, 0.3333, 0.2559], ["H", 0.6667, 0.6667, 0.2559], ["H", 0.8333, 0.0, 0.2559], ["H", 0.6667, 0.1667, 0.2559], ["H", 0.8333, 0.5, 0.2559], ["H", 0.0, 0.8333, 0.2559], ["H", 0.0, 0.3333, 0.2559], ["O", 0.1612, 0.3384, 0.9649], ["O", 0.4564, 0.4719, 0.8575], ["Nd", 0.4888, 0.8477, 0.9308], ["Ga", 0.3396, 0.8332, 0.6467], ["O", 0.5095, 0.1758, 0.6788], ["O", 0.6552, 0.1545, 0.8099], ["Nd", 0.8627, 0.0782, 0.7289], ["Nd", 0.2779, 0.931, 0.7238], ["Nd", 0.1471, 0.299, 0.8795], ["Ga", 0.1642, 0.1837, 0.6513], ["Ga", 0.4497, 0.6072, 0.8812], ["O", 0.354, 0.9643, 0.8439], ["Nd", 0.2978, 0.1665, 0.7768], ["O", 0.3198, 0.8134, 0.6846], ["O", 0.6058, 0.9657, 0.7467], ["O", 0.661, 0.8365, 0.963], ["O", 0.6715, 0.3464, 0.9651], ["O", 0.5684, 0.9561, 0.8853], ["O", 0.9994, 0.4787, 0.9639], ["O", 0.2853, 0.8528, 0.9091], ["O", 0.0359, 0.7863, 0.7064], ["Ga", 0.3711, 0.8614, 0.8731], ["O", 0.7203, 0.4125, 0.8441], ["O", 0.4706, 0.323, 0.8083], ["Ga", 0.5055, 0.3355, 0.6604], ["Ga", 0.9433, 0.7541, 0.7426], ["Ga", 0.2597, 0.6282, 0.6994], ["O", 0.9764, 0.239, 0.8416], ["O", 0.7464, 0.6462, 0.8018], ["O", 0.3203, 0.3175, 0.676], ["O", 0.1062, 0.8405, 0.7653], ["O", 0.321, 0.1753, 0.6317], ["O", 0.3557, 0.1773, 0.9663], ["Ga", 0.2745, 0.3035, 0.7173], ["Nd", 0.2105, 0.036, 0.9265], ["Ga", 0.9791, 0.3355, 0.6632], ["O", 0.4927, 0.484, 0.6314], ["O", 0.3399, 0.6647, 0.6307], ["O", 0.5272, 0.2041, 0.7575], ["Nd", 0.9288, 0.621, 0.6694], ["Nd", 0.4402, 0.5374, 0.8068], ["Ga", 0.991, 0.3106, 0.9406], ["O", 0.4362, 0.4204, 0.7391], ["O", 0.6844, 0.8483, 0.6313], ["O", 0.08, 0.5057, 0.6851], ["O", 0.6249, 0.7786, 0.8267], ["O", 0.8099, 0.1495, 0.6317], ["O", 0.8436, 0.6745, 0.6308], ["Nd", 0.1784, 0.7794, 0.8084], ["Nd", 0.038, 0.6591, 0.9275], ["O", 0.8917, 0.9406, 0.863], ["O", 0.8531, 0.0147, 0.795], ["Nd", 0.9409, 0.4745, 0.8578], ["O", 0.1838, 0.3557, 0.631], ["O", 0.0248, 0.7609, 0.85], ["O", 0.2351, 0.1179, 0.7268], ["O", 0.005, 0.0144, 0.6316], ["Nd", 0.765, 0.6829, 0.8537], ["Nd", 0.6164, 0.6427, 0.7187], ["O", 0.274, 0.6761, 0.7375], ["Ga", 0.4285, 0.7787, 0.7644], ["O", 0.3256, 0.6673, 0.8681], ["O", 0.2188, 0.1183, 0.8769], ["O", 0.8393, 0.1697, 0.9626], ["Nd", 0.7196, 0.0144, 0.8414], ["Nd", 0.4718, 0.2266, 0.8535], ["Ga", 0.6474, 0.1694, 0.6538], ["O", 0.8304, 0.658, 0.9616], ["O", 0.6544, 0.4845, 0.6835], ["O", 0.0061, 0.1762, 0.6719], ["Nd", 0.7307, 0.4159, 0.7917], ["Nd", 0.8497, 0.9274, 0.9243], ["O", 0.98, 0.467, 0.6324], ["O", 0.5082, 0.0208, 0.9643], ["O", 0.8291, 0.5519, 0.8961], ["O", 0.9811, 0.5205, 0.807], ["Ga", 0.5218, 0.1874, 0.9487], ["O", 0.3837, 0.9242, 0.7767], ["O", 0.1752, 0.8398, 0.9639], ["O", 0.1727, 0.8204, 0.6318], ["O", 0.4037, 0.5953, 0.6868], ["O", 0.5578, 0.7076, 0.7674], ["O", 0.3302, 0.6533, 0.9639], ["O", 0.8409, 0.2897, 0.7515], ["O", 0.7722, 0.9115, 0.6906], ["Ga", 0.5808, 0.0781, 0.7744], ["O", 0.3466, 0.473, 0.9118], ["O", 0.6254, 0.7082, 0.9005], ["O", 0.0021, 0.8535, 0.9105], ["O", 0.7945, 0.5615, 0.7407], ["Ga", 0.0739, 0.9556, 0.8569], ["O", 0.5, 0.231, 0.912], ["Nd", 0.0877, 0.4421, 0.7652], ["Ga", 0.8335, 0.9864, 0.6547], ["Ga", 0.0291, 0.148, 0.8122], ["O", 0.0237, 0.4214, 0.9062], ["O", 0.1763, 0.3033, 0.7918], ["Ga", 0.3569, 0.5094, 0.6516], ["O", 0.7974, 0.2582, 0.681], ["O", 0.015, 0.0022, 0.9637], ["O", 0.131, 0.0493, 0.8198], ["O", 0.4897, 0.4951, 0.9659], ["O", 0.1094, 0.3021, 0.7287], ["O", 0.2971, 0.6408, 0.7935], ["O", 0.0185, 0.171, 0.917], ["Ga", 0.7452, 0.8107, 0.7867], ["Ga", 0.3285, 0.4883, 0.95], ["O", 0.6466, 0.3193, 0.6311], ["Nd", 0.6449, 0.5033, 0.9258], ["Nd", 0.6797, 0.3226, 0.7193], ["O", 0.503, 0.9973, 0.6314], ["O", 0.8322, 0.8425, 0.7481]]}, "structure_after_r2scan": {"lattice_angstrom": [[9.228, 5.328, 0.0], [-9.228, 5.328, 0.0], [0.0, 0.0, 45.996]], "sites_fractional": [["Si", 0.9966, 0.4946, 0.5974], ["Si", 0.167, 0.8329, 0.5968], ["Si", 0.0003, 0.0015, 0.596], ["Si", 0.1708, 0.3392, 0.5948], ["Si", 0.3348, 0.6693, 0.5946], ["Si", 0.3339, 0.1691, 0.5961], ["Si", 0.5034, 0.5002, 0.5957], ["Si", 0.672, 0.836, 0.5976], ["Si", 0.5012, 0.0005, 0.595], ["Si", 0.6641, 0.3337, 0.5958], ["Si", 0.8349, 0.6678, 0.5971], ["Si", 0.8292, 0.1633, 0.5958], ["C", 0.1645, 0.6642, 0.5829], ["C", 0.3338, 0.0012, 0.5828], ["C", 0.1677, 0.1692, 0.5825], ["C", 0.3369, 0.5037, 0.5819], ["C", 0.5027, 0.8348, 0.5825], ["C", 0.4997, 0.3337, 0.5819], ["C", 0.6679, 0.6678, 0.583], ["C", 0.8346, 0.0011, 0.5821], ["C", 0.6663, 0.1677, 0.5821], ["C", 0.8331, 0.4992, 0.5829], ["C", 0.002, 0.8354, 0.583], ["C", 0.9992, 0.3308, 0.583], ["Si", 0.1656, 0.666, 0.5415], ["Si", 0.3332, 0.0002, 0.5414], ["Si", 0.1666, 0.1668, 0.5412], ["Si", 0.3343, 0.5009, 0.5408], ["Si", 0.5008, 0.8335, 0.5412], ["Si", 0.5001, 0.3335, 0.541], ["Si", 0.6669, 0.667, 0.5417], ["Si", 0.8335, 0.9999, 0.5412], ["Si", 0.6665, 0.1669, 0.541], ["Si", 0.8333, 0.4999, 0.5417], ["Si", 0.0003, 0.8336, 0.5416], ["Si", 0.9995, 0.3325, 0.5414], ["C", 0.1667, 0.5, 0.5275], ["C", 0.3333, 0.8333, 0.5275], ["C", 0.1667, 1.0, 0.5275], ["C", 0.3333, 0.3333, 0.5275], ["C", 0.5, 0.6667, 0.5275], ["C", 0.5, 0.1667, 0.5275], ["C", 0.6667, 0.5, 0.5275], ["C", 0.8333, 0.8333, 0.5275], ["C", 0.6667, 1.0, 0.5275], ["C", 0.8333, 0.3333, 0.5275], ["C", 0.0, 0.6667, 0.5275], ["C", 0.0, 0.1667, 0.5275], ["Si", 0.1667, 0.5, 0.4863], ["Si", 0.3333, 0.8333, 0.4863], ["Si", 0.1667, 1.0, 0.4863], ["Si", 0.3333, 0.3333, 0.4863], ["Si", 0.5, 0.6667, 0.4863], ["Si", 0.5, 0.1667, 0.4863], ["Si", 0.6667, 0.5, 0.4863], ["Si", 0.8333, 0.8333, 0.4863], ["Si", 0.6667, 1.0, 0.4863], ["Si", 0.8333, 0.3333, 0.4863], ["Si", 0.0, 0.6667, 0.4863], ["Si", 0.0, 0.1667, 0.4863], ["C", 0.1667, 0.6667, 0.4726], ["C", 0.3333, 0.0, 0.4726], ["C", 0.1667, 0.1667, 0.4726], ["C", 0.3333, 0.5, 0.4726], ["C", 0.5, 0.8333, 0.4726], ["C", 0.5, 0.3333, 0.4726], ["C", 0.6667, 0.6667, 0.4726], ["C", 0.8333, 0.0, 0.4726], ["C", 0.6667, 0.1667, 0.4726], ["C", 0.8333, 0.5, 0.4726], ["C", 0.0, 0.8333, 0.4726], ["C", 0.0, 0.3333, 0.4726], ["Si", 0.1667, 0.6667, 0.4316], ["Si", 0.3333, 0.0, 0.4316], ["Si", 0.1667, 0.1667, 0.4316], ["Si", 0.3333, 0.5, 0.4316], ["Si", 0.5, 0.8333, 0.4316], ["Si", 0.5, 0.3333, 0.4316], ["Si", 0.6667, 0.6667, 0.4316], ["Si", 0.8333, 0.0, 0.4316], ["Si", 0.6667, 0.1667, 0.4316], ["Si", 0.8333, 0.5, 0.4316], ["Si", 0.0, 0.8333, 0.4316], ["Si", 0.0, 0.3333, 0.4316], ["C", 1.0, 0.5, 0.418], ["C", 0.1667, 0.8333, 0.418], ["C", 0.0, 0.0, 0.418], ["C", 0.1667, 0.3333, 0.418], ["C", 0.3333, 0.6667, 0.418], ["C", 0.3333, 0.1667, 0.418], ["C", 0.5, 0.5, 0.418], ["C", 0.6667, 0.8333, 0.418], ["C", 0.5, 1.0, 0.418], ["C", 0.6667, 0.3333, 0.418], ["C", 0.8333, 0.6667, 0.418], ["C", 0.8333, 0.1667, 0.418], ["Si", 1.0, 0.5, 0.3768], ["Si", 0.1667, 0.8333, 0.3768], ["Si", 0.0, 0.0, 0.3768], ["Si", 0.1667, 0.3333, 0.3768], ["Si", 0.3333, 0.6667, 0.3768], ["Si", 0.3333, 0.1667, 0.3768], ["Si", 0.5, 0.5, 0.3768], ["Si", 0.6667, 0.8333, 0.3768], ["Si", 0.5, 1.0, 0.3768], ["Si", 0.6667, 0.3333, 0.3768], ["Si", 0.8333, 0.6667, 0.3768], ["Si", 0.8333, 0.1667, 0.3768], ["C", 0.1667, 0.6667, 0.3631], ["C", 0.3333, 0.0, 0.3631], ["C", 0.1667, 0.1667, 0.3631], ["C", 0.3333, 0.5, 0.3631], ["C", 0.5, 0.8333, 0.3631], ["C", 0.5, 0.3333, 0.3631], ["C", 0.6667, 0.6667, 0.3631], ["C", 0.8333, 0.0, 0.3631], ["C", 0.6667, 0.1667, 0.3631], ["C", 0.8333, 0.5, 0.3631], ["C", 0.0, 0.8333, 0.3631], ["C", 0.0, 0.3333, 0.3631], ["H", 0.1667, 0.6667, 0.3399], ["H", 0.3333, 0.0, 0.3399], ["H", 0.1667, 0.1667, 0.3399], ["H", 0.3333, 0.5, 0.3399], ["H", 0.5, 0.8333, 0.3399], ["H", 0.5, 0.3333, 0.3399], ["H", 0.6667, 0.6667, 0.3399], ["H", 0.8333, 0.0, 0.3399], ["H", 0.6667, 0.1667, 0.3399], ["H", 0.8333, 0.5, 0.3399], ["H", 0.0, 0.8333, 0.3399], ["H", 0.0, 0.3333, 0.3399], ["Si", 0.0001, 0.4957, 0.9995], ["Si", 0.1659, 0.8316, 0.9986], ["Si", 0.0044, 0.9987, 0.9977], ["Si", 0.161, 0.329, 0.0013], ["Si", 0.3325, 0.6647, 0.9998], ["Si", 0.3367, 0.1677, 0.001], ["Si", 0.4997, 0.499, 0.0013], ["Si", 0.6701, 0.8356, 0.9984], ["Si", 0.4998, 0.0011, 0.001], ["Si", 0.6711, 0.3385, 0.0013], ["Si", 0.8338, 0.6661, 0.9966], ["Si", 0.8321, 0.1665, 0.9994], ["C", 0.1669, 0.6651, 0.0128], ["C", 0.3324, 0.9985, 0.0137], ["C", 0.1683, 0.1661, 0.0131], ["C", 0.3312, 0.498, 0.0137], ["C", 0.5004, 0.8331, 0.0125], ["C", 0.5024, 0.3347, 0.0145], ["C", 0.668, 0.6673, 0.0123], ["C", 0.8363, 0.0008, 0.0124], ["C", 0.6664, 0.1676, 0.0137], ["C", 0.837, 0.5031, 0.013], ["C", 0.9992, 0.831, 0.0124], ["C", 0.9977, 0.3306, 0.0144], ["Si", 0.1664, 0.6663, 0.0542], ["Si", 0.3327, 0.9993, 0.0547], ["Si", 0.1665, 0.166, 0.0545], ["Si", 0.3326, 0.4996, 0.0549], ["Si", 0.5, 0.8332, 0.0544], ["Si", 0.5005, 0.3336, 0.0552], ["Si", 0.6679, 0.6673, 0.054], ["Si", 0.8342, 0.9999, 0.0539], ["Si", 0.6667, 0.1668, 0.0548], ["Si", 0.8343, 0.5013, 0.0543], ["Si", 0.9992, 0.8324, 0.0538], ["Si", 0.9993, 0.3326, 0.0549], ["C", 0.1667, 0.5, 0.0683], ["C", 0.3333, 0.8333, 0.0683], ["C", 0.1667, 1.0, 0.0683], ["C", 0.3333, 0.3333, 0.0683], ["C", 0.5, 0.6667, 0.0683], ["C", 0.5, 0.1667, 0.0683], ["C", 0.6667, 0.5, 0.0683], ["C", 0.8333, 0.8333, 0.0683], ["C", 0.6667, 1.0, 0.0683], ["C", 0.8333, 0.3333, 0.0683], ["C", 0.0, 0.6667, 0.0683], ["C", 0.0, 0.1667, 0.0683], ["Si", 0.1667, 0.5, 0.1095], ["Si", 0.3333, 0.8333, 0.1095], ["Si", 0.1667, 1.0, 0.1095], ["Si", 0.3333, 0.3333, 0.1095], ["Si", 0.5, 0.6667, 0.1095], ["Si", 0.5, 0.1667, 0.1095], ["Si", 0.6667, 0.5, 0.1095], ["Si", 0.8333, 0.8333, 0.1095], ["Si", 0.6667, 1.0, 0.1095], ["Si", 0.8333, 0.3333, 0.1095], ["Si", 0.0, 0.6667, 0.1095], ["Si", 0.0, 0.1667, 0.1095], ["C", 0.1667, 0.6667, 0.1232], ["C", 0.3333, 0.0, 0.1232], ["C", 0.1667, 0.1667, 0.1232], ["C", 0.3333, 0.5, 0.1232], ["C", 0.5, 0.8333, 0.1232], ["C", 0.5, 0.3333, 0.1232], ["C", 0.6667, 0.6667, 0.1232], ["C", 0.8333, 0.0, 0.1232], ["C", 0.6667, 0.1667, 0.1232], ["C", 0.8333, 0.5, 0.1232], ["C", 0.0, 0.8333, 0.1232], ["C", 0.0, 0.3333, 0.1232], ["Si", 0.1667, 0.6667, 0.1642], ["Si", 0.3333, 0.0, 0.1642], ["Si", 0.1667, 0.1667, 0.1642], ["Si", 0.3333, 0.5, 0.1642], ["Si", 0.5, 0.8333, 0.1642], ["Si", 0.5, 0.3333, 0.1642], ["Si", 0.6667, 0.6667, 0.1642], ["Si", 0.8333, 0.0, 0.1642], ["Si", 0.6667, 0.1667, 0.1642], ["Si", 0.8333, 0.5, 0.1642], ["Si", 0.0, 0.8333, 0.1642], ["Si", 0.0, 0.3333, 0.1642], ["C", 1.0, 0.5, 0.1778], ["C", 0.1667, 0.8333, 0.1778], ["C", 0.0, 0.0, 0.1778], ["C", 0.1667, 0.3333, 0.1778], ["C", 0.3333, 0.6667, 0.1778], ["C", 0.3333, 0.1667, 0.1778], ["C", 0.5, 0.5, 0.1778], ["C", 0.6667, 0.8333, 0.1778], ["C", 0.5, 1.0, 0.1778], ["C", 0.6667, 0.3333, 0.1778], ["C", 0.8333, 0.6667, 0.1778], ["C", 0.8333, 0.1667, 0.1778], ["Si", 1.0, 0.5, 0.219], ["Si", 0.1667, 0.8333, 0.219], ["Si", 0.0, 0.0, 0.219], ["Si", 0.1667, 0.3333, 0.219], ["Si", 0.3333, 0.6667, 0.219], ["Si", 0.3333, 0.1667, 0.219], ["Si", 0.5, 0.5, 0.219], ["Si", 0.6667, 0.8333, 0.219], ["Si", 0.5, 1.0, 0.219], ["Si", 0.6667, 0.3333, 0.219], ["Si", 0.8333, 0.6667, 0.219], ["Si", 0.8333, 0.1667, 0.219], ["C", 0.1667, 0.6667, 0.2327], ["C", 0.3333, 0.0, 0.2327], ["C", 0.1667, 0.1667, 0.2327], ["C", 0.3333, 0.5, 0.2327], ["C", 0.5, 0.8333, 0.2327], ["C", 0.5, 0.3333, 0.2327], ["C", 0.6667, 0.6667, 0.2327], ["C", 0.8333, 0.0, 0.2327], ["C", 0.6667, 0.1667, 0.2327], ["C", 0.8333, 0.5, 0.2327], ["C", 0.0, 0.8333, 0.2327], ["C", 0.0, 0.3333, 0.2327], ["H", 0.1667, 0.6667, 0.2559], ["H", 0.3333, 0.0, 0.2559], ["H", 0.1667, 0.1667, 0.2559], ["H", 0.3333, 0.5, 0.2559], ["H", 0.5, 0.8333, 0.2559], ["H", 0.5, 0.3333, 0.2559], ["H", 0.6667, 0.6667, 0.2559], ["H", 0.8333, 0.0, 0.2559], ["H", 0.6667, 0.1667, 0.2559], ["H", 0.8333, 0.5, 0.2559], ["H", 0.0, 0.8333, 0.2559], ["H", 0.0, 0.3333, 0.2559], ["O", 0.1527, 0.3337, 0.9646], ["O", 0.4958, 0.4788, 0.8624], ["Nd", 0.5016, 0.8445, 0.9308], ["Ga", 0.3398, 0.843, 0.6495], ["O", 0.5088, 0.154, 0.6796], ["O", 0.6071, 0.1171, 0.8177], ["Nd", 0.8309, 0.0461, 0.7378], ["Nd", 0.2117, 0.8683, 0.7278], ["Nd", 0.1169, 0.261, 0.8828], ["Ga", 0.1602, 0.1825, 0.6511], ["Ga", 0.4435, 0.585, 0.8852], ["O", 0.3207, 0.9309, 0.8469], ["Nd", 0.2986, 0.1661, 0.7781], ["O", 0.3202, 0.811, 0.6876], ["O", 0.5728, 0.9282, 0.7601], ["O", 0.6713, 0.844, 0.9631], ["O", 0.6703, 0.3468, 0.9651], ["O", 0.5598, 0.9276, 0.8832], ["O", 0.9998, 0.4799, 0.9641], ["O", 0.2835, 0.8178, 0.9096], ["O", 0.9761, 0.7287, 0.7068], ["Ga", 0.3613, 0.8267, 0.872], ["O", 0.7116, 0.3884, 0.8466], ["O", 0.4591, 0.3185, 0.8121], ["Ga", 0.4805, 0.3015, 0.6629], ["Ga", 0.8869, 0.6978, 0.743], ["Ga", 0.2627, 0.6232, 0.6997], ["O", 0.9595, 0.204, 0.8443], ["O", 0.7602, 0.6322, 0.804], ["O", 0.2988, 0.2722, 0.6804], ["O", 0.046, 0.7542, 0.7649], ["O", 0.3263, 0.18, 0.632], ["O", 0.357, 0.1717, 0.9654], ["Ga", 0.2237, 0.243, 0.7187], ["Nd", 0.2336, 0.0138, 0.9262], ["Ga", 0.9854, 0.3438, 0.6644], ["O", 0.4932, 0.4873, 0.6318], ["O", 0.3418, 0.6736, 0.6315], ["O", 0.5327, 0.2038, 0.7632], ["Nd", 0.8787, 0.5673, 0.6692], ["Nd", 0.4108, 0.5218, 0.8156], ["Ga", 0.9761, 0.3029, 0.9407], ["O", 0.3799, 0.3642, 0.7423], ["O", 0.6894, 0.8514, 0.6325], ["O", 0.0808, 0.5073, 0.687], ["O", 0.6197, 0.7576, 0.8265], ["O", 0.8054, 0.1508, 0.6321], ["O", 0.8403, 0.6689, 0.6317], ["Nd", 0.147, 0.761, 0.8086], ["Nd", 0.0325, 0.6461, 0.9274], ["O", 0.8787, 0.9089, 0.8665], ["O", 0.8465, 0.9901, 0.7958], ["Nd", 0.9345, 0.4652, 0.859], ["O", 0.1923, 0.3597, 0.6314], ["O", 0.0106, 0.726, 0.8518], ["O", 0.1992, 0.0679, 0.7314], ["O", 0.0039, 0.0185, 0.6321], ["Nd", 0.7536, 0.6559, 0.8537], ["Nd", 0.5606, 0.5704, 0.7245], ["O", 0.2684, 0.6465, 0.7392], ["Ga", 0.4157, 0.7419, 0.7674], ["O", 0.3283, 0.6355, 0.8643], ["O", 0.2127, 0.1059, 0.8795], ["O", 0.8272, 0.1762, 0.9641], ["Nd", 0.7165, 0.9922, 0.8426], ["Nd", 0.4677, 0.1993, 0.8528], ["Ga", 0.6528, 0.1719, 0.6537], ["O", 0.8276, 0.6576, 0.9605], ["O", 0.6245, 0.4498, 0.6869], ["O", 0.0071, 0.1854, 0.671], ["Nd", 0.7207, 0.3958, 0.7944], ["Nd", 0.8556, 0.8994, 0.9251], ["O", 0.9844, 0.4712, 0.6328], ["O", 0.5034, 0.0114, 0.9641], ["O", 0.8236, 0.5499, 0.8979], ["O", 0.9724, 0.4906, 0.8083], ["Ga", 0.5285, 0.1828, 0.9492], ["O", 0.3265, 0.9336, 0.7764], ["O", 0.1699, 0.8291, 0.9634], ["O", 0.18, 0.8304, 0.6322], ["O", 0.3955, 0.5732, 0.6872], ["O", 0.5258, 0.6483, 0.772], ["O", 0.3367, 0.6527, 0.963], ["O", 0.829, 0.2721, 0.754], ["O", 0.7509, 0.9682, 0.6924], ["Ga", 0.526, 0.0461, 0.782], ["O", 0.3237, 0.4407, 0.9117], ["O", 0.6032, 0.694, 0.909], ["O", 0.0243, 0.8508, 0.9075], ["O", 0.733, 0.5073, 0.7444], ["Ga", 0.0667, 0.9259, 0.8621], ["O", 0.5005, 0.2158, 0.912], ["Nd", 0.0742, 0.4184, 0.768], ["Ga", 0.8273, 0.0015, 0.6564], ["Ga", 0.0219, 0.1212, 0.8144], ["O", 0.0191, 0.4182, 0.9065], ["O", 0.1658, 0.2939, 0.7971], ["Ga", 0.3639, 0.5253, 0.6494], ["O", 0.8043, 0.3005, 0.6788], ["O", 0.0215, 0.9996, 0.9627], ["O", 0.1203, 0.0202, 0.8221], ["O", 0.4843, 0.4893, 0.9654], ["O", 0.0675, 0.2462, 0.7342], ["O", 0.2853, 0.6423, 0.797], ["O", 0.9644, 0.1456, 0.9173], ["Ga", 0.7241, 0.7756, 0.7891], ["Ga", 0.3219, 0.4805, 0.9496], ["O", 0.6443, 0.3192, 0.6316], ["Nd", 0.633, 0.4866, 0.9259], ["Nd", 0.664, 0.2875, 0.7214], ["O", 0.5029, 0.9976, 0.6317], ["O", 0.7867, 0.7982, 0.7484]]}, "definitions": "The barrier for holes is the channel's valence edge less the insulator's, and that for electrons is the insulator's conduction edge less the channel's. By our own rule, the glass's valence edge passes over one filled level for every 20 anions, which in oxides usually puts it 0.2 to 0.7 eV under the highest, and with nitrogen can put it further. Its conduction edge passes over up to as many empty levels that are spread over fewer than ten atoms.", "run_times": ["r²SCAN and HSE06 on the channel's crystal in our DFT code (8 atoms): 8 s on 16 vCPUs (Intel Xeon).", "melt, quench and vibrations of the glass with PET-MAD, 6 runs (105 atoms): 993 to 2,172 s each on 4 vCPUs (AMD EPYC, Intel Xeon).", "r²SCAN relaxation of the glass in our DFT code, 6 runs (105 atoms): 308 to 794 s each on 16 vCPUs (AMD EPYC, Intel Xeon).", "levels of the glass in our DFT code, once with HSE06 and twice with dielectric-dependent PBE0, 6 runs (105 atoms): 303 to 572 s each on 16 vCPUs (AMD EPYC, Intel Xeon).", "melt and quench of the insulator on the channel with PET-MAD, 10 runs (280 atoms): 1,232 to 1,582 s each on 16 vCPUs (AMD EPYC).", "r²SCAN relaxation of the stack in our DFT code, 10 runs (376 atoms): 237 to 1,007 s each on 16 vCPUs (Intel Xeon)."]}